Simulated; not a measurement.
{"formula": "BaAgAuGe2", "space_group": "I-4m2", "property": "relaxed structure and formation energy", "method": {"name": "r²SCAN", "program": "dft", "known_error": "On alloys and other crystals with few anions or none in our tests, it missed measured formation enthalpies by 0.05 eV per atom and volumes by 1.5% on average. Its competing phases and elements may have used any of our builds. Put on one zero, their energies agreed within 0.13 meV per atom in nine of ten, but about one magnetic run in fifty ended in another state."}, "notes": ["A learned potential took the relaxation's first steps, and DFT finished it. No distortion of lower symmetry was looked for, except any that an order of spins or orbitals brings, so the crystal may be unstable against one.", "The values with spin–orbit coupling rest on a further run, with no atom moved. All the others leave it out.", "The hull is built from a list of measured and predicted phases of these elements, in the same method. Most of those were relaxed by a learned potential and then loosely by DFT, which in a few left the potential's cell as it was.", "In our tests the cohesive energies of 22 transition metals missed by 0.4 eV per atom on average, and a compound carries its elements' errors in proportion.", "The states at the Fermi level are averaged over about 0.1 eV.", "The formation energy is relative to bcc Ba, fcc Ag, fcc Au and diamond Ge.", "Our list of phases has no other structure of this formula, so none was compared."], "values": {"formation_energy_eV_per_atom": -0.448, "energy_above_hull_meV_per_atom": 26, "cohesive_energy_eV_per_atom": 3.67, "band_gap_eV": 0.0, "states_at_fermi_level_per_eV_per_atom": 0.34, "unenhanced_sommerfeld_coefficient_mJ_per_K2_per_mol_of_atoms": 0.81, "density_g_per_cm3": 8.54, "volume_Å3_per_atom": 22.83, "magnetic_order": "none", "formation_energy_with_spin_orbit_eV_per_atom": -0.451, "band_gap_with_spin_orbit_eV": 0.0, "states_at_fermi_level_with_spin_orbit_per_eV_per_atom": 0.35, "dimensions_of_bonding": 3, "is_polar": false, "nearest_neighbours_Å": {"Ge–Ge": 2.57, "Ag–Ge": 2.69, "Au–Ge": 2.69, "Ba–Ge": 3.52}, "neighbours": {"Ba": "8 Ge at 3.52 Å, 4 Ag at 3.52 Å and 4 Au at 3.52 Å [2 more Ge at 4.02 Å]", "Ag": "4 Ge at 2.69 Å, 4 Au at 3.28 Å and 4 Ba at 3.52 Å", "Au": "4 Ge at 2.69 Å, 4 Ag at 3.28 Å and 4 Ba at 3.52 Å", "Ge": "1 Ge at 2.57 Å, 2 Ag at 2.69 Å, 2 Au at 2.69 Å and 4 Ba at 3.52 Å [1 more Ba at 4.02 Å]"}, "lowest_mixture_of_other_formulas": [{"formula": "Ba2AuGe3", "space_group": "Fmmm", "share_of_atoms": 0.389, "formation_energy_eV_per_atom": -0.731, "structure_is_from": "OQMD"}, {"formula": "Ba4Au3Ge20", "space_group": "Pm-3n", "share_of_atoms": 0.228, "formation_energy_eV_per_atom": -0.365, "structure_is_from": "the Materials Project"}, {"formula": "Ag", "share_of_atoms": 0.2}, {"formula": "BaAu3Ge", "space_group": "P4/nmm", "share_of_atoms": 0.183, "formation_energy_eV_per_atom": -0.582, "structure_is_by_analogy": true}], "energy_above_that_mixture_meV_per_atom": 26}, "structure": {"cell": {"a": 4.636, "c": 10.622}, "sites": [["Ba", "2a", 0, 0, 0], ["Ag", "2c", 0, 0.5, 0.25], ["Au", "2d", 0, 0.5, 0.75], ["Ge", "4e", 0, 0, 0.3789]], "relaxed_in": "r²SCAN", "before_relaxation": {"source": "a calculated one from the Alexandria database", "space_group": "I-4m2", "cell": {"a": 4.685, "c": 10.696}, "sites": [["Ba", "2a", 0, 0, 0], ["Ag", "2c", 0, 0.5, 0.25], ["Au", "2d", 0, 0.5, 0.75], ["Ge", "4e", 0, 0, 0.3792]]}}, "notes_on_the_results": {"notes": ["No lower state came from starting with parallel spins."]}, "run_times": {"relaxation_and_ground_state": ["The learned potential PET-MAD, first guess at the structure, which DFT may not use (5 atoms): 14 s on 4 vCPUs (AMD EPYC).", "r²SCAN single point, 5 runs (5 atoms): from 8 s (75 k-points, spin-polarised) to 17 s (864 k-points) on 4 vCPUs (AMD EPYC), summing to 58 s.", "r²SCAN relaxation (5 atoms, 400 k-points, 5 steps): 19 s on 4 vCPUs (AMD EPYC).", "r²SCAN single point with band energies (5 atoms, 400 k-points, bands at 199 k-points): 30 s on 4 vCPUs (AMD EPYC).", "r²SCAN single point with density of states (5 atoms, 243 k-points, 1,944-point k-mesh for the density of states): 21 s on 4 vCPUs (AMD EPYC).", "r²SCAN+SOC single point with density of states (5 atoms, 243 k-points, 1,944-point k-mesh for the density of states): 25 s on 16 vCPUs (AMD EPYC).", "Together these used 16 vCPU-minutes."]}}